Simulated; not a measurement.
{"formula": "C7H10CuO10", "space_group": "P-1", "property": "refractive index and optical absorption", "method": {"name": "r²SCAN+rVV10 by independent particles, moved to HSE06's gap, without excitons, local fields, phonons or spin–orbit coupling", "program": "dft", "known_error": "We have no test on magnets, and in our tests on 54 other crystals with direct gaps over 1.2 eV, it missed the refractive index measured below the gap by 3% on average."}, "notes": ["The onsets share the error of HSE06's gap. In our tests on nine magnetic oxides of copper, HSE06's gap was always wider than the measured one, by 1.4 eV on average.", "Coordinates of k are in the reciprocal axes of the conventional cell.", "The remaining notes are on the crystal's structure and ground state.", "r²SCAN binds monovalent Cu in oxides too weakly against divalent Cu and the metal, by about 0.1 eV for each Cu atom in our test against measurement. So it makes Cu₂O unstable against CuO and Cu, though the real one is stable.", "Without a U, the gap in r²SCAN+rVV10 of a compound with moments on an open d shell can be several times too narrow.", "r²SCAN+rVV10 can choose the wrong magnetic order, or give one to a crystal that really has none."], "caution": "Some of these results are doubtful; see the notes after them.", "structure": {"cell": {"a": 4.849, "b": 9.823, "c": 10.321, "alpha": 94.31, "beta": 96.29, "gamma": 97.49}, "sites": [["Cu", "1a", 0, 0, 0], ["Cu", "1f", 0.5, 0, 0.5], ["H", "2i", 0.049, 0.2103, 0.1901], ["H", "2i", 0.0943, 0.0552, 0.6247], ["H", "2i", 0.1574, 0.4524, 0.3759], ["H", "2i", 0.2039, 0.928, 0.691], ["H", "2i", 0.2443, 0.9231, 0.2051], ["H", "2i", 0.2345, 0.5439, 0.9066], ["H", "2i", 0.2327, 0.22, 0.4885], ["H", "2i", 0.2774, 0.7941, 0.8312], ["H", "2i", 0.4091, 0.2127, 0.3673], ["H", "2i", 0.4584, 0.9268, 0.1033], ["C", "2i", 0.1245, 0.7292, 0.3717], ["C", "2i", 0.1935, 0.2684, 0.9263], ["C", "2i", 0.2942, 0.5021, 0.3117], ["C", "2i", 0.3045, 0.6396, 0.3041], ["C", "2i", 0.3684, 0.4953, 0.8452], ["C", "2i", 0.3712, 0.3577, 0.8452], ["C", "2i", 0.4563, 0.4252, 0.2328], ["O", "2i", 0.0241, 0.3227, 0.5492], ["O", "2i", 0.01, 0.3208, 0.9766], ["O", "2i", 0.1275, 0.8514, 0.8185], ["O", "2i", 0.1343, 0.851, 0.3376], ["O", "2i", 0.2215, 0.9843, 0.6154], ["O", "2i", 0.2518, 0.1452, 0.9334], ["O", "2i", 0.3075, 0.9752, 0.133], ["O", "2i", 0.3865, 0.1763, 0.4525], ["O", "2i", 0.443, 0.2955, 0.2291], ["O", "2i", 0.4691, 0.7098, 0.228]], "relaxed_in": "r²SCAN+rVV10", "starting_structure": "a measured one from the Crystallography Open Database"}, "values": {"refractive_index_at_long_wavelengths": 1.66, "electronic_permittivity": 2.77, "refractive_index_at_589_nm": 1.69, "refractive_index_at_589_nm_by_polarisation": {"at 47° from c": 1.47, "at 38° from a": 1.72, "at 7° from b": 1.84}, "birefringence_at_long_wavelengths": 0.345, "birefringence_at_589_nm": 0.371, "abbe_number": 40, "onset_of_direct_absorption_at_1_per_μm_eV": 5.08, "onset_above_band_gap_eV": 0.91, "onset_of_direct_absorption_at_10_per_μm_eV": 5.9, "direct_absorption_at_589_nm_per_μm": 0, "efficiency_of_an_ideal_solar_cell_0.5_μm_thick_by_direct_absorption_percent": 0.0}, "ground_state": {"method": "r²SCAN+rVV10", "program": "dft", "energy_above_hull_meV_per_atom": 136, "magnetic_order": "ferromagnetic", "kind_of_order_is_decided_in_this_method": false}, "notes_on_the_results": {"notes": ["Every transition is moved up by 2.58 eV, which makes the least direct gap 4.29 eV, as in HSE06. The band gap in HSE06 is 4.17 eV, and without phonons nothing is absorbed between the two.", "The transition across r²SCAN+rVV10's least direct gap, at the zone-boundary point k = (0.5, 0, −0.5), is forbidden or nearly so: its Kane energy 2|p|²/m is under 0.01 eV. The first transition at that point whose mean Kane energy is 1 eV or more lies 2.07 eV higher.", "Direct absorption that is under 1 per μm, but can still matter in a thick piece, begins at the least direct gap of 4.29 eV.", "Some polarisation reaches 1 per μm at 4.29 eV, but from 4.36 to 4.94 eV none does, and only at 5.33 eV do they all. The first polarisation lies at 27° from c and the last at 25° from c, 42° apart. In between, the strongest absorption falls back to 0.00 per μm, at 4.62 eV.", "Up to 11 eV, the mean ε₂, smoothed by 0.1 eV, has peaks of 3.8 at 6.4 eV and 1.1 at 9.5 eV.", "The shift exceeds the gap that it corrects, so the strength of the absorption near the edge is uncertain. Where that absorption is strong, the index is uncertain too, even at long wavelengths. In a magnet one shift for all transitions is crude, and those within an ion's own shell, which colour many such crystals, are missing. Local fields would lower the index and the absorption most for light polarised perpendicular to its chains.", "A weaker band lies below the main absorption, and the onset at 1 per μm may be either's.", "The remaining notes are on the crystal's structure and ground state.", "Its volume ends 5% smaller than in the measured structure from which it began. The calculation leaves out thermal and zero-point expansion.", "The magnetic order is undecided, since the lowest states are too close to rank with confidence."]}, "run_times": {"this_property": ["HSE06 single point with band energies (56 atoms, 20 k-points, bands at 6 k-points, spin-polarised): 48 s on 32 vCPUs (Intel Xeon).", "r²SCAN+rVV10 single point with independent-particle optics (56 atoms, 96 k-points, 243 bands, k·p interpolation between the k-points, spin-polarised): 4.9 min on 16 vCPUs (Intel Xeon).", "r²SCAN+rVV10 single point with independent-particle optics (56 atoms, 96 k-points, 1 k-point for the optics, 71 empty bands, spin-polarised): 3.7 min on 16 vCPUs (Intel Xeon).", "Together these used 2.7 vCPU-hours."]}}